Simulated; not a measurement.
{"material": "amorphous SiO₂/largely crystalline HfO₂ with an oxide layer of 75% Sm and 25% Al", "family": "dipole layers between amorphous silica and largely crystalline hafnia", "design": {"dopant": "Sm", "codopant": "Al", "share": 25}, "added_cations_1e14_per_cm2": {"Al": 1.81, "Sm": 5.44}, "method": "Learned potentials made this structure. NEP89 quenched the two films, and PET-MAD relaxed them, and then, with every mass set to 25 u, melted the middle of the stack at 5000 K, held it at 3200 K for 4.5 ps, cooled it to 1400 K in 9 ps and then to 100 K, and relaxed it. r²SCAN in our DFT code at 500 eV (PAW, Γ point, dipole correction) then relaxed it for up to 12 steps, towards 0.12 eV/Å. Atoms tagged 0 stayed where the potentials put them, and those tagged 2 moved as one body. The undoped stacks' and crystalline oxides' values were calculated beforehand in our DFT code, with the same PAW files. A threshold shift is the vacuum step of a blank, which is the same stack with a layer of HfO₂, less this stack's. The learned potential is poor for open 4f shells, so it melted Y in place of Sm, and only the DFT relaxation tells the two apart. There Sm is trivalent, with its 4f electrons held in the core, so their levels are left out of the gap.", "check_against_measurements": "This method missed its check: for six elements, differences between mean shifts were 0.32 V off, where 0.25 was allowed and predicting no change gives 0.44. That supports a large change's direction, and not its size. The other quantities are unchecked. Measured with Al alone, in other stacks: +40 mV for each 10¹⁴/cm² (Suarez-Segovia et al., IEEE Electron Device Letters), and +0.12 V for 0.56 nm of its oxide (Zheng et al., IEEE Transactions on Electron Devices, 2022). No measured shift was compared for Sm.", "limits": "There is no silicon channel, gate metal or fixed charge, and the layer was put at the interface by hand. The potentials have no explicit long-range electrostatics. PET-MAD's energies favour large dipoles more than r²SCAN's do, so it probably exaggerates differences between layers. The slab's free faces can set its gap. The melt's height is fixed by an assumed volume for each oxide, which the added thickness mostly repeats.", "note": "This is one small glass. Its step scatters from glass to glass by 0.6 to 1.2 V, depending on the layer, so only the mean of many is a prediction. A state's shares are as our DFT code divides it among the atoms, and another division would give other shares.", "caution": "Some of these results are doubtful; see the notes after them.", "zero_of_the_shifts": "The blank only adds HfO₂ to HfO₂, which should shift nothing, yet its vacuum step lies 0.26 ± 0.05 V from that of the stack with no layer, for an unknown cause. So the zero of these shifts is unsure by about that much, and those from the blank were mostly more negative than the measured ones.", "threshold_shift_of_all_cells_V": {"mean": -0.41, "standard_error": 0.08, "cells": 128, "mean_from_the_stack_with_no_layer": -0.145}, "r2SCAN": {"vacuum_step_hafnia_less_silica_eV": -2.078, "slab_gap_eV": 3.898, "highest_filled_state_shares": {"O": 0.95, "Si": 0.03, "Hf": 0.0, "Al": 0.01, "Sm": 0.01}, "lowest_empty_state_shares": {"O": 0.39, "Si": 0.0, "Hf": 0.6, "Al": 0.0, "Sm": 0.0}, "threshold_shift_V": 0.46, "largest_force_left_eV_per_angstrom": 0.467, "dopants": {"Al": {"effective_coordination_number": 3.94, "oxygen_bond_angstrom": 1.748, "share_of_its_oxygens_on_Si": 0.5, "share_of_its_oxygens_on_Hf": 0.38}, "Sm": {"effective_coordination_number": 5.66, "oxygen_bond_angstrom": 2.361, "share_of_its_oxygens_on_Si": 0.26, "share_of_its_oxygens_on_Hf": 0.7}}, "Si_O_Si_bridges": 43, "oxygens_on_one_Si": 10, "O_O_bonds": 0}, "structure_from_the_learned_potentials": {"cell_angstrom": [10.5, 10.5, 29.0], "elements": "O O O O Si O Si O O O O O Si O O Si Si Si O Si Si O O O Si O Si O O Si O O O Si O O O O O Si Si O O Si O O O O O Si Si O O O O O O Si Si O Si O O O Si Si O O Si O O Si O O Hf Hf O O O O O O O O O Hf Hf O Hf O Hf Hf Hf Hf O O Hf O Hf O O O O O O O O Hf Hf O Hf Hf Hf O O O Hf O O O O O O Hf O Hf O O O O O O Hf Hf O O O Hf O O O O Hf Hf Al O O Al Sm O O Sm O Sm O O O O O Sm Sm O O Sm", "tags": "10110000110111101011100100001110110111110001000101110100000011100101001011211212112221121211122221221211121222221122222121121111121221211112221211111111111111111111", "positions_angstrom": [[2.828, 7.629, 10.613], [8.443, 6.073, 7.952], [7.265, 4.989, 9.815], [5.119, 10.018, 12.057], [9.724, 2.888, 8.434], [2.887, 0.908, 8.138], [4.263, 3.494, 7.106], [10.034, 6.24, 5.942], [0.727, 9.154, 10.264], [4.242, 3.465, 14.895], [4.219, 4.968, 6.439], [2.488, 5.041, 10.306], [3.543, 1.814, 9.374], [4.956, 6.135, 10.512], [1.199, 8.172, 12.669], [7.697, 0.242, 5.963], [2.123, 3.74, 11.218], [8.454, 5.959, 6.319], [6.876, 1.307, 11.903], [3.113, 2.898, 13.853], [6.28, 5.389, 11.065], [3.634, 6.554, 8.301], [2.22, 6.694, 6.137], [0.548, 3.448, 11.574], [1.938, 1.7, 7.052], [7.77, 4.581, 5.729], [6.352, 8.117, 6.223], [4.83, 7.526, 6.079], [9.33, 6.417, 10.602], [5.942, 0.37, 10.948], [9.635, 1.57, 12.654], [3.028, 2.708, 6.35], [8.91, 8.805, 9.085], [8.785, 5.453, 9.408], [8.655, 2.882, 7.246], [9.5, 1.949, 9.787], [3.509, 9.812, 14.126], [1.637, 2.508, 14.489], [2.536, 2.318, 10.534], [9.694, 2.506, 11.321], [7.491, 9.409, 8.606], [9.236, 10.458, 5.52], [0.541, 7.594, 8.037], [1.864, 8.711, 11.312], [6.641, 9.567, 5.491], [3.904, 3.24, 8.698], [10.012, 4.357, 9.068], [6.769, 9.899, 9.97], [6.643, 8.289, 7.806], [3.466, 6.304, 9.915], [8.794, 6.537, 12.174], [2.582, 10.121, 11.648], [7.672, 0.173, 7.598], [0.424, 7.586, 15.058], [0.144, 10.117, 7.805], [0.609, 8.67, 5.636], [5.844, 3.1, 6.935], [0.024, 8.908, 8.885], [0.727, 7.261, 6.437], [7.322, 1.73, 5.411], [10.471, 8.364, 13.725], [2.809, 3.986, 12.672], [5.816, 4.079, 11.879], [1.306, 0.767, 5.88], [0.179, 10.134, 6.174], [3.72, 0.027, 12.712], [0.671, 2.4, 7.853], [9.102, 8.008, 12.876], [3.73, 6.478, 6.703], [7.495, 7.1, 5.677], [4.859, 1.14, 10.007], [7.357, 3.101, 6.318], [7.421, 5.084, 19.238], [10.479, 1.516, 19.826], [7.385, 6.853, 23.161], [0.796, 3.496, 19.504], [6.734, 5.18, 15.864], [8.532, 1.603, 23.588], [7.541, 2.986, 14.089], [8.859, 3.354, 21.776], [7.61, 1.688, 19.551], [10.158, 8.576, 19.878], [3.282, 5.099, 23.586], [0.885, 3.35, 21.583], [0.846, 8.602, 23.541], [0.969, 10.186, 19.482], [8.99, 1.627, 17.819], [8.534, 8.601, 23.589], [6.374, 3.34, 19.36], [6.133, 3.355, 21.576], [3.827, 8.746, 18.31], [4.876, 10.199, 15.555], [0.911, 6.67, 19.336], [7.385, 3.353, 23.162], [3.288, 8.606, 23.585], [6.092, 8.604, 23.53], [4.724, 8.605, 22.055], [6.171, 1.238, 15.386], [9.976, 8.603, 22.066], [3.287, 1.603, 23.585], [10.118, 5.157, 19.952], [3.604, 3.353, 21.768], [5.024, 1.629, 19.853], [2.098, 8.31, 19.22], [4.136, 8.468, 16.355], [3.608, 6.854, 21.776], [7.505, 8.595, 19.733], [4.724, 1.605, 22.055], [7.388, 10.352, 23.162], [0.843, 1.604, 23.543], [9.976, 1.604, 22.068], [2.138, 3.352, 23.165], [6.489, 10.439, 19.456], [7.87, 10.321, 17.847], [8.857, 6.856, 21.77], [6.087, 5.104, 23.533], [2.138, 6.853, 23.166], [6.134, 6.852, 21.574], [0.886, 6.856, 21.582], [5.011, 5.017, 19.936], [3.607, 10.356, 21.769], [7.494, 2.999, 17.327], [4.858, 6.841, 18.069], [2.142, 10.352, 23.167], [5.174, 10.373, 17.847], [6.334, 6.786, 19.463], [10.489, 10.286, 17.709], [9.988, 3.354, 18.028], [2.804, 0.125, 18.977], [0.84, 5.107, 23.534], [2.365, 2.94, 18.351], [8.53, 5.106, 23.585], [4.721, 5.102, 22.057], [6.134, 3.253, 15.641], [6.092, 1.606, 23.529], [5.008, 8.672, 19.923], [2.124, 5.128, 19.76], [3.802, 1.606, 18.057], [10.052, 6.972, 17.716], [8.86, 10.353, 21.776], [0.886, 10.352, 21.586], [6.135, 10.352, 21.576], [8.858, 8.624, 18.243], [9.972, 5.106, 22.061], [0.555, 6.388, 16.267], [7.158, 6.373, 12.058], [7.471, 7.255, 17.59], [7.069, 3.007, 12.352], [9.95, 3.685, 13.991], [9.473, 1.551, 15.789], [10.174, 4.954, 15.804], [6.0, 7.241, 15.97], [5.033, 3.279, 17.699], [1.024, 0.631, 15.508], [10.202, 9.89, 14.263], [3.773, 1.615, 13.062], [8.538, 3.581, 11.631], [9.547, 5.54, 13.151], [1.911, 6.192, 17.378], [8.147, 0.593, 14.174], [8.557, 5.053, 17.295], [6.523, 9.12, 15.06], [3.185, 0.84, 16.334], [3.552, 4.972, 18.196]]}, "structure_after_r2SCAN": {"cell_angstrom": [10.5, 10.5, 29.0], "elements": "O O O O Si O Si O O O O O Si O O Si Si Si O Si Si O O O Si O Si O O Si O O O Si O O O O O Si Si O O Si O O O O O Si Si O O O O O O Si Si O Si O O O Si Si O O Si O O Si O O Hf Hf O O O O O O O O O Hf Hf O Hf O Hf Hf Hf Hf O O Hf O Hf O O O O O O O O Hf Hf O Hf Hf Hf O O O Hf O O O O O O Hf O Hf O O O O O O Hf Hf O O O Hf O O O O Hf Hf Al O O Al Sm O O Sm O Sm O O O O O Sm Sm O O Sm", "tags": "10110000110111101011100100001110110111110001000101110100000011100101001011211212112221121211122221221211121222221122222121121111121221211112221211111111111111111111", "positions_angstrom": [[2.901, 7.598, 10.549], [8.443, 6.073, 7.952], [7.288, 4.903, 9.825], [5.106, 9.938, 12.007], [9.724, 2.888, 8.434], [2.887, 0.908, 8.138], [4.263, 3.494, 7.106], [10.034, 6.24, 5.942], [0.718, 9.089, 10.272], [4.189, 3.341, 14.947], [4.219, 4.968, 6.439], [2.51, 4.999, 10.344], [3.555, 1.802, 9.354], [4.97, 6.021, 10.514], [1.262, 7.865, 12.544], [7.697, 0.242, 5.963], [2.143, 3.679, 11.226], [8.454, 5.959, 6.319], [6.896, 1.204, 11.787], [3.105, 2.729, 13.869], [6.291, 5.281, 11.069], [3.634, 6.554, 8.301], [2.22, 6.694, 6.137], [0.557, 3.376, 11.512], [1.938, 1.7, 7.052], [7.77, 4.581, 5.729], [6.352, 8.117, 6.223], [4.83, 7.526, 6.079], [9.305, 6.371, 10.611], [5.908, 0.298, 10.893], [9.726, 1.349, 12.463], [3.028, 2.708, 6.35], [8.911, 8.814, 9.094], [8.78, 5.431, 9.394], [8.655, 2.882, 7.246], [9.471, 1.894, 9.712], [3.473, 9.541, 13.991], [1.652, 2.291, 14.484], [2.577, 2.269, 10.545], [9.729, 2.387, 11.238], [7.491, 9.409, 8.606], [9.236, 10.458, 5.52], [0.541, 7.594, 8.037], [1.886, 8.605, 11.261], [6.641, 9.567, 5.491], [3.904, 3.24, 8.698], [10.012, 4.357, 9.068], [6.73, 9.805, 9.956], [6.643, 8.289, 7.806], [3.496, 6.245, 9.898], [8.772, 6.451, 12.174], [2.548, 10.034, 11.617], [7.672, 0.173, 7.598], [0.418, 7.423, 14.984], [0.144, 10.117, 7.805], [0.609, 8.67, 5.636], [5.844, 3.1, 6.935], [0.024, 8.908, 8.885], [0.727, 7.261, 6.437], [7.322, 1.73, 5.411], [10.571, 8.167, 13.604], [2.78, 3.859, 12.718], [5.874, 3.972, 11.907], [1.306, 0.767, 5.88], [0.179, 10.134, 6.174], [3.7, -0.096, 12.67], [0.671, 2.4, 7.853], [9.124, 7.932, 12.833], [3.73, 6.478, 6.703], [7.495, 7.1, 5.677], [4.863, 1.097, 9.954], [7.357, 3.101, 6.318], [7.306, 4.483, 19.072], [10.352, 0.895, 19.582], [7.235, 6.214, 22.886], [0.702, 2.884, 19.232], [6.857, 4.566, 15.7], [8.383, 0.964, 23.314], [7.6, 2.628, 14.019], [8.709, 2.715, 21.501], [7.44, 1.035, 19.371], [10.012, 7.991, 19.661], [3.133, 4.46, 23.311], [0.736, 2.711, 21.308], [0.696, 7.963, 23.266], [0.85, 9.546, 19.214], [8.877, 0.973, 17.654], [8.384, 7.962, 23.314], [6.283, 2.741, 19.138], [5.984, 2.716, 21.301], [3.584, 7.928, 17.925], [4.938, 9.69, 15.378], [0.858, 6.166, 19.166], [7.236, 2.714, 22.887], [3.139, 7.967, 23.31], [5.943, 7.965, 23.255], [4.575, 7.966, 21.781], [6.225, 0.75, 15.092], [9.827, 7.964, 21.792], [3.138, 0.964, 23.31], [10.021, 4.571, 19.659], [3.455, 2.714, 21.493], [4.846, 0.934, 19.636], [2.03, 7.796, 19.309], [4.082, 7.912, 15.98], [3.459, 6.214, 21.501], [7.361, 7.981, 19.523], [4.574, 0.966, 21.78], [7.238, 9.712, 22.887], [0.694, 0.965, 23.269], [9.826, 0.965, 21.793], [1.988, 2.712, 22.891], [6.306, 9.783, 19.202], [7.652, 9.725, 17.608], [8.708, 6.217, 21.496], [5.938, 4.465, 23.258], [1.988, 6.214, 22.891], [5.985, 6.212, 21.299], [0.737, 6.217, 21.307], [4.844, 4.398, 19.624], [3.458, 9.717, 21.494], [7.422, 2.416, 17.21], [4.827, 6.192, 17.678], [1.993, 9.713, 22.892], [5.002, 9.691, 17.599], [6.197, 6.189, 19.17], [10.204, 9.618, 17.556], [9.953, 2.692, 17.758], [2.43, -0.65, 18.035], [0.691, 4.468, 23.259], [2.25, 2.211, 18.129], [8.381, 4.467, 23.31], [4.572, 4.463, 21.783], [6.128, 2.717, 15.559], [5.942, 0.967, 23.254], [4.816, 7.981, 19.595], [1.991, 4.524, 19.268], [3.732, 0.933, 17.851], [10.057, 6.513, 17.552], [8.711, 9.714, 21.501], [0.737, 9.713, 21.311], [5.986, 9.713, 21.301], [8.712, 8.071, 18.02], [9.822, 4.467, 21.786], [0.644, 6.184, 16.129], [7.133, 6.29, 12.076], [7.405, 6.663, 17.352], [7.113, 2.854, 12.33], [10.019, 3.461, 13.877], [9.421, 1.022, 15.694], [10.512, 4.624, 15.753], [5.971, 6.625, 15.526], [4.986, 2.597, 17.509], [1.173, 0.294, 15.496], [10.456, 9.72, 14.012], [3.788, 1.479, 13.056], [8.59, 3.454, 11.648], [9.481, 5.456, 13.186], [2.078, 6.24, 17.208], [8.226, 0.182, 13.888], [8.635, 4.509, 17.174], [6.576, 8.618, 14.842], [3.496, 0.677, 15.956], [3.467, 4.336, 17.668]]}, "notes_on_the_results": {"known_limit": "Where our DFT code holds a lanthanide's 4f shell in the core, it uses pslibrary's PAW files with an added f projector. That projector was set by agreement with VASP, so a repeat in VASP isn't wholly independent. "}, "run_times": ["melt and quench of 2 cells with the learned potential PET-MAD, 64 runs (164 atoms): 2,030 to 4,439 s each on 4 vCPUs (AMD EPYC, Intel Xeon).", "r²SCAN relaxation in our DFT code, 128 runs (164 atoms): 111 to 1,265 s each on 16 vCPUs (AMD EPYC, Intel Xeon).", "HSE06 single point in our DFT code, 4 runs (164 atoms): 467 to 897 s each on 16 vCPUs (AMD EPYC, Intel Xeon)."]}